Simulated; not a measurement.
{"material": "Al0.67Sc0.33N with Lu on 4.17% of the cation sites, stress-free", "series": ["Wurtzites with 2 Lu on cation sites, in a cell of 48 formula units, stress-free: the host changes", "Al0.67Sc0.33N with 2 X on cation sites, in a cell of 48 formula units, stress-free: the element X changes", "Al0.67Sc0.33N with n Lu on cation sites, in a cell of 48 formula units, stress-free: the number n changes"], "method": "Plane-wave PAW DFT in our DFT code, with static nuclei, in a neutral periodic cell of 48 formula units, Al30Sc16Lu2N48. Structures were searched with the learned potential PET-MAD, which also proposed the steps, and relaxed on r²SCAN+rVV10's forces at the k-point (¼, ¼, ¼). Values in r²SCAN, PBEsol and LDA are each relaxed again in that functional, on its own lattice, and HSE06's are single points on the r²SCAN+rVV10 structures. Energies, gaps and charges are taken on four k-points that include Γ, after a search for lower electronic states, which also tries spin in the main method, and in the others if the gap is narrow. A gap is between the last filled and the first empty level there, a defect's included. The smooth cutoff is centred at 570 eV, or 510 eV in HSE06. The cell's size and c/a are free, and it keeps its hexagonal or cubic shape. The cations are in one fixed quasi-random arrangement. Coordinations are Hoppe's effective ones, with their weighted bond lengths. The layered structure is the wurtzite's own cell, relaxed with each column's mean buckling held at zero, so it needn't be a minimum. Rock salt and zinc blende have a quasi-random arrangement of their own. Two cells' levels are lined up by the mean electrostatic potential at their N atoms. There is no vibrational, surface or interface energy.", "known_errors": ["The checks against measurements give mean differences, for r²SCAN+rVV10 unless another method is named. Our marks were set beforehand. A value's is in brackets, and changes between compositions or stresses have to be within 50% of their size, with 80% going the right way.", "The lattice constant a, against AlScN and GaScN films: 0.8% off on 13 values (mark 1%); the changes are 31% off; 9 of 9 go the right way. This met our marks.", "The ratio c/a, against AlScN, AlBN, GaScN and ZnMgO films: 0.9% off on 20 values (mark 1.5%); the changes are 33% off; 12 of 12 go the right way. This met our marks.", "The HSE06 gap, against AlScN, AlBN, AlYN and ZnMgO films: 12% off on 13 values (mark 10%); the changes are 39% off; 7 of 8 go the right way. This missed our marks.", "The dopant's share past which rock salt is lower than wurtzite, against where it first appears in films: 33% off on 4 values (mark 25%). This missed our marks. It's 49% against 35 to 40% in AlScN, 37% against 58% in ZnMgO, and 19% against 30% in AlCrN.", "Other dopants weren't checked, nor the effects of vacancies or strain.", "VASP's r²SCAN+rVV10 differs by 1% on 7 energies (of 339 meV per formula unit on average).", "In undoped crystals, on 33 energies (of 350 meV per formula unit on average), the differences from the RPA are 3% for r²SCAN+rVV10, 5% for r²SCAN, 9% for PBEsol, 6% for LDA and 4% for HSE06.", "A doped cell's stress-free phases are searched twice, the second time harder. So a lower form may remain.", "Another quasi-random arrangement of the dopants changed 36 energies between phases by 5% on average, and 27 meV per formula unit at most."], "energy_over_the_wurtzite_phase_meV_per_formula_unit": {"layered hexagonal (held flat)": {"r²SCAN+rVV10": 76.7, "r²SCAN": 87.1, "PBEsol": 42.9, "LDA": 34.1, "HSE06": 76.6, "methods_agree_on_the_sign": "yes"}, "rock salt": {"r²SCAN+rVV10": 112.5, "r²SCAN": 158.5, "PBEsol": 39.0, "LDA": 17.1, "HSE06": 124.8, "methods_agree_on_the_sign": "yes"}, "zinc blende": {"r²SCAN+rVV10": 121.1, "r²SCAN": 119.0, "PBEsol": 116.1, "LDA": 121.5, "HSE06": 124.5, "methods_agree_on_the_sign": "yes"}}, "lowest_of_these": {"r²SCAN+rVV10": "wurtzite", "r²SCAN": "wurtzite", "PBEsol": "wurtzite", "LDA": "wurtzite", "HSE06": "wurtzite"}, "changes": {"from": "AlN with Sc on 33.3% of the cation sites, stress-free", "the layered hexagonal (held flat) phase's energy over the wurtzite phase's, in meV per formula unit": {"r²SCAN+rVV10": 1.1, "r²SCAN": 0.8, "PBEsol": 2.2, "LDA": 3.1, "HSE06": 2.5, "methods_agree_on_the_sign": "too close to tell"}, "the rock salt phase's energy over the wurtzite phase's, in meV per formula unit": {"r²SCAN+rVV10": 10.6, "r²SCAN": 11.1, "PBEsol": 12.6, "LDA": 13.8, "HSE06": 15.8, "methods_agree_on_the_sign": "yes"}, "the zinc blende phase's energy over the wurtzite phase's, in meV per formula unit": {"r²SCAN+rVV10": 17.5, "r²SCAN": 16.9, "PBEsol": 17.2, "LDA": 18.3, "HSE06": 17.6, "methods_agree_on_the_sign": "yes"}, "the wurtzite phase's gap, in eV": {"r²SCAN+rVV10": -0.02, "r²SCAN": -0.03, "PBEsol": -0.01, "LDA": -0.03, "HSE06": -0.04, "methods_agree_on_the_sign": "too close to tell"}, "the wurtzite phase's last filled and first empty levels, in eV": {"HSE06": [0.05, 0.01]}}, "phases": {"wurtzite": {"search": "PET-MAD relaxed 51 starts, of which 51 kept this phase, and r²SCAN+rVV10 refined 2.", "r²SCAN+rVV10": {"a_A": 3.291, "c_A": 4.995, "c_over_a": 1.518, "mean_u": 0.3979, "least_and_most_buckling_of_a_column_A": [0.28, 0.62], "volume_per_cation_site_A3": 23.43, "by_element": {"Al": {"coordination": 4.0, "bond_A": 1.91, "bader_charge_e": 2.49}, "Sc": {"coordination": 4.0, "bond_A": 2.079, "bader_charge_e": 1.88}, "Lu": {"coordination": 4.1, "bond_A": 2.163, "bader_charge_e": 1.93}, "N": {"coordination": 3.8, "bond_A": 1.956, "bader_charge_e": -2.26}}}, "r²SCAN": {"a_A": 3.293, "c_A": 5.017}, "PBEsol": {"a_A": 3.299, "c_A": 4.967}, "LDA": {"a_A": 3.277, "c_A": 4.906}, "gap_eV": {"r²SCAN+rVV10": 3.68, "r²SCAN": 3.72, "PBEsol": 3.18, "LDA": 3.11, "HSE06": 4.54}}, "layered hexagonal (held flat)": {"r²SCAN+rVV10": {"a_A": 3.451, "c_A": 4.321, "c_over_a": 1.252, "mean_u": 0.5, "least_and_most_buckling_of_a_column_A": [0.0, 0.0], "volume_per_cation_site_A3": 22.28, "by_element": {"Al": {"coordination": 4.5, "bond_A": 1.98, "bader_charge_e": 2.51}, "Sc": {"coordination": 4.8, "bond_A": 2.116, "bader_charge_e": 1.88}, "Lu": {"coordination": 4.9, "bond_A": 2.176, "bader_charge_e": 1.92}, "N": {"coordination": 4.5, "bond_A": 2.025, "bader_charge_e": -2.27}}}, "r²SCAN": {"a_A": 3.456, "c_A": 4.328}, "PBEsol": {"a_A": 3.456, "c_A": 4.307}, "LDA": {"a_A": 3.429, "c_A": 4.266}, "gap_eV": {"r²SCAN+rVV10": 1.7, "r²SCAN": 1.72, "PBEsol": 1.29, "LDA": 1.22, "HSE06": 2.53}, "last_filled_and_first_empty_levels'_shifts_from_the_wurtzite_phase_eV": {"HSE06": [1.32, -0.7]}}, "rock salt": {"search": "PET-MAD relaxed 51 starts, of which 51 kept this phase, and r²SCAN+rVV10 refined 2.", "r²SCAN+rVV10": {"a_A": 4.248, "volume_per_cation_site_A3": 19.16, "by_element": {"Al": {"coordination": 5.8, "bond_A": 2.08, "bader_charge_e": 2.52}, "Sc": {"coordination": 5.9, "bond_A": 2.17, "bader_charge_e": 1.89}, "Lu": {"coordination": 5.9, "bond_A": 2.206, "bader_charge_e": 1.94}, "N": {"coordination": 5.8, "bond_A": 2.11, "bader_charge_e": -2.29}}}, "r²SCAN": {"a_A": 4.254}, "PBEsol": {"a_A": 4.245}, "LDA": {"a_A": 4.209}, "gap_eV": {"r²SCAN+rVV10": 1.44, "r²SCAN": 1.47, "PBEsol": 0.97, "LDA": 0.88, "HSE06": 2.26}, "last_filled_and_first_empty_levels'_shifts_from_the_wurtzite_phase_eV": {"HSE06": [1.21, -1.07]}}, "zinc blende": {"search": "PET-MAD relaxed 51 starts, of which 51 kept this phase, and r²SCAN+rVV10 refined 2.", "r²SCAN+rVV10": {"a_A": 4.561, "volume_per_cation_site_A3": 23.72, "by_element": {"Al": {"coordination": 4.0, "bond_A": 1.915, "bader_charge_e": 2.48}, "Sc": {"coordination": 4.0, "bond_A": 2.076, "bader_charge_e": 1.86}, "Lu": {"coordination": 4.0, "bond_A": 2.144, "bader_charge_e": 1.9}, "N": {"coordination": 3.8, "bond_A": 1.96, "bader_charge_e": -2.25}}}, "r²SCAN": {"a_A": 4.568}, "PBEsol": {"a_A": 4.562}, "LDA": {"a_A": 4.524}, "gap_eV": {"r²SCAN+rVV10": 3.13, "r²SCAN": 3.16, "PBEsol": 2.68, "LDA": 2.67, "HSE06": 3.92}, "last_filled_and_first_empty_levels'_shifts_from_the_wurtzite_phase_eV": {"HSE06": [-0.1, -0.72]}}}, "r²SCAN+rVV10_structure_of_the_wurtzite_phase": {"cell_A": [[9.874, 0.0, 0.0], [0.0, 11.401, 0.0], [0.0, 0.0, 9.989]], "fractional_positions": {"Al": "0.9987 0.0108 0.0030; 0.1668 0.2430 0.0002; 0.9985 0.1592 0.2516; 0.9951 0.0051 0.5031; 0.1526 0.2533 0.5038; 0.9965 0.1625 0.7533; 0.1668 0.4128 0.7564; 0.1608 0.9278 0.2544; 0.9970 0.4983 0.5139; 0.9986 0.6707 0.7533; 0.1626 0.9249 0.7533; 0.3339 0.1698 0.2629; 0.5055 0.4089 0.2581; 0.5113 0.2489 0.5003; 0.3398 0.4952 0.0096; 0.5011 0.7478 0.9988; 0.5087 0.9212 0.2585; 0.5131 0.7526 0.5060; 0.5028 0.9134 0.7470; 0.8321 0.2441 0.0041; 0.6669 0.1608 0.2580; 0.6724 0.9973 0.5050; 0.8330 0.2393 0.5026; 0.6728 0.1564 0.7479; 0.6593 0.4982 0.0042; 0.8325 0.9251 0.2577; 0.6695 0.5056 0.5030; 0.8295 0.7519 0.5134; 0.6662 0.6722 0.7543; 0.8394 0.9233 0.7470", "Sc": "0.1631 0.4046 0.2399; 0.9973 0.4922 0.9844; 0.1679 0.7595 0.9869; 0.1619 0.7566 0.5068; 0.3345 0.0015 0.0056; 0.5027 0.2523 0.9999; 0.3364 0.9996 0.4833; 0.3303 0.1662 0.7324; 0.4997 0.4170 0.7427; 0.3393 0.6741 0.2411; 0.3318 0.4947 0.4856; 0.3387 0.6649 0.7471; 0.6693 0.9989 0.9954; 0.8271 0.4065 0.2512; 0.8290 0.7593 0.9838; 0.6646 0.6719 0.2439", "Lu": "0.9953 0.6721 0.2482; 0.8272 0.4077 0.7371", "N": "0.9965 0.0015 0.1950; 0.1664 0.2271 0.1918; 0.9967 0.1655 0.4421; 0.1452 0.4118 0.4474; 0.0029 0.0028 0.6922; 0.1449 0.2558 0.6936; 0.9988 0.1727 0.9453; 0.1836 0.4060 0.9528; 0.9938 0.4935 0.1886; 0.1713 0.7715 0.1985; 0.9854 0.6605 0.4678; 0.1490 0.9270 0.4418; 0.0133 0.5077 0.7109; 0.1577 0.7601 0.7191; 0.9983 0.6667 0.9451; 0.1554 0.9362 0.9417; 0.3382 0.0047 0.2268; 0.5017 0.2450 0.2123; 0.3306 0.1863 0.4582; 0.5193 0.4104 0.4499; 0.3339 0.9858 0.6954; 0.5190 0.2408 0.6908; 0.3269 0.1707 0.9406; 0.4988 0.4257 0.9497; 0.3456 0.4898 0.2070; 0.5024 0.7703 0.1863; 0.3468 0.6773 0.4574; 0.5203 0.9105 0.4467; 0.3190 0.4909 0.6916; 0.5149 0.7561 0.6941; 0.3432 0.6571 0.9624; 0.4986 0.9033 0.9357; 0.6674 0.0029 0.2060; 0.8319 0.2303 0.1951; 0.6692 0.1606 0.4476; 0.8322 0.4118 0.4732; 0.6681 0.9949 0.6977; 0.8339 0.2224 0.6882; 0.6767 0.1693 0.9368; 0.8135 0.4055 0.9582; 0.6543 0.4939 0.1944; 0.8257 0.7730 0.1902; 0.6723 0.6686 0.4532; 0.8358 0.9170 0.4524; 0.6600 0.5200 0.6894; 0.8332 0.7551 0.7089; 0.6552 0.6589 0.9471; 0.8489 0.9328 0.9334"}}, "run_times": ["one phase's search with PET-MAD, and its r²SCAN+rVV10 relaxations in our DFT code, 6 runs (96 atoms): 140 to 219 s each on 8 vCPUs (AMD EPYC).", "one route's r²SCAN+rVV10 relaxations and elastic bands in our DFT code, with starts and steps from PET-MAD (96 atoms): 569 s on 8 vCPUs (AMD EPYC).", "r²SCAN+rVV10 single points in our DFT code, with a search for lower electronic states and Bader charges (96 atoms): 393 s on 16 vCPUs (AMD EPYC).", "the phases, bands and saddle relaxed again in r²SCAN, in our DFT code, with steps from PET-MAD (96 atoms): 413 s on 8 vCPUs (AMD EPYC).", "r²SCAN single points in our DFT code, with a search for lower electronic states (96 atoms): 226 s on 16 vCPUs (AMD EPYC).", "the phases, bands and saddle relaxed again in PBEsol, in our DFT code, with steps from PET-MAD (96 atoms): 369 s on 8 vCPUs (AMD EPYC).", "PBEsol single points in our DFT code, with a search for lower electronic states (96 atoms): 60 s on 16 vCPUs (AMD EPYC).", "the phases, bands and saddle relaxed again in LDA, in our DFT code, with steps from PET-MAD (96 atoms): 456 s on 8 vCPUs (AMD EPYC).", "LDA single points in our DFT code, with a search for lower electronic states (96 atoms): 49 s on 16 vCPUs (AMD EPYC).", "HSE06 single points in our DFT code, with a search for lower electronic states (96 atoms): 52 s on one H200."]}